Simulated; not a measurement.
{"formula": "Ca6Mg5Ag", "space_group": "Cmmm", "property": "relaxed structure and formation energy", "method": {"name": "r²SCAN", "program": "dft", "known_error": "On alloys and other crystals with few anions or none in our tests, it missed measured formation enthalpies by 0.05 eV per atom and volumes by 1.5% on average. Its competing phases and elements may have used any of our builds. Put on one zero, their energies agreed within 0.13 meV per atom in nine of ten, but about one magnetic run in fifty ended in another state."}, "notes": ["A learned potential took the relaxation's first steps, and DFT finished it. No distortion of lower symmetry was looked for, except any that an order of spins or orbitals brings, so the crystal may be unstable against one.", "The hull is built from a list of measured and predicted phases of these elements, in the same method. Most of those were relaxed by a learned potential and then loosely by DFT, which in a few left the potential's cell as it was.", "In our tests the cohesive energies of 22 transition metals missed by 0.4 eV per atom on average, and a compound carries its elements' errors in proportion.", "The states at the Fermi level are averaged over about 0.1 eV.", "A label such as Ca1 counts that element's sites, in the structure's order.", "The formation energy is relative to fcc Ca, hcp Mg and fcc Ag.", "Our list of phases has no other structure of this formula, so none was compared."], "structure": {"cell": {"a": 5.565, "b": 16.736, "c": 7.777}, "sites": [["Ca", "4k", 0, 0, 0.2633], ["Ca", "8n", 0, 0.3409, 0.2566], ["Mg", "2b", 0.5, 0, 0], ["Mg", "4i", 0, 0.1694, 0], ["Mg", "4j", 0, 0.1771, 0.5], ["Ag", "2c", 0.5, 0, 0.5]], "relaxed_in": "r²SCAN", "before_relaxation": {"source": "a calculated one from the Alexandria database", "space_group": "Cmmm", "cell": {"a": 5.601, "b": 16.742, "c": 7.705}, "sites": [["Ca", "4k", 0, 0, 0.2608], ["Ca", "8n", 0, 0.3398, 0.2553], ["Mg", "2b", 0.5, 0, 0], ["Mg", "4i", 0, 0.1685, 0], ["Mg", "4j", 0, 0.1755, 0.5], ["Ag", "2c", 0.5, 0, 0.5]]}}, "values": {"formation_energy_eV_per_atom": -0.098, "energy_above_hull_meV_per_atom": 45, "cohesive_energy_eV_per_atom": 2.09, "band_gap_eV": 0.0, "states_at_fermi_level_per_eV_per_atom": 0.7, "unenhanced_sommerfeld_coefficient_mJ_per_K2_per_mol_of_atoms": 1.65, "density_g_per_cm3": 2.15, "volume_Å3_per_atom": 30.18, "magnetic_order": "none", "dimensions_of_bonding": 3, "is_polar": false, "nearest_neighbours_Å": {"Ca–Ag": 3.27, "Ca–Mg": 3.33}, "neighbours": {"Ca1": "2 Ag at 3.34 Å, 6 Mg (2 at 3.45, 2 at 3.49 and 2 at 3.50 Å) and 5 Ca (1 at 3.68 and 4 at 3.85 Å)", "Ca2": "1 Ag at 3.27 Å, 7 Mg at 3.33 to 3.50 Å and 3 Ca (1 at 3.79 and 2 at 3.85 Å)", "Mg1": "8 Ca (4 at 3.33 and 4 at 3.45 Å)", "Mg2": "8 Ca (4 at 3.43 and 4 at 3.50 Å)", "Mg3": "8 Ca (2 at 3.33, 4 at 3.38 and 2 at 3.49 Å) and 2 Mg at 3.70 Å", "Ag": "8 Ca (4 at 3.27 and 4 at 3.34 Å) [cube]"}, "shortest_distances_of_other_pairs_Å": {"Mg–Ag": 3.89}, "lowest_mixture_of_other_formulas": [{"formula": "CaMg2", "space_group": "P6_3/mmc", "share_of_atoms": 0.5, "formation_energy_eV_per_atom": -0.131, "structure_is_from": "the Materials Project"}, {"formula": "Ca4MgAg", "space_group": "F-43m", "share_of_atoms": 0.5, "formation_energy_eV_per_atom": -0.155, "structure_is_by_analogy": true}], "energy_above_that_mixture_meV_per_atom": 45}, "notes_on_the_results": {"notes": ["The relaxed crystal is itself among the listed phases, one from Alexandria.", "No lower state came from starting with parallel or opposed spins."]}, "run_times": {"relaxation_and_ground_state": ["The learned potential PET-MAD, first guess at the structure, which DFT may not use (12 atoms): 13 s on 4 vCPUs (Intel Xeon).", "r²SCAN single point, 2 runs (12 atoms): 12 s (120 k-points, light settings) and 22 s (24 k-points, spin-polarised) on 4 vCPUs (AMD EPYC).", "r²SCAN single point, 8 runs (12 atoms): from 8 s to 15 s (both of those: 120 k-points, spin-polarised, light settings) on 16 vCPUs (AMD EPYC), summing to 87 s.", "r²SCAN relaxation (12 atoms, 120 k-points, 4 steps): 12 s on 16 vCPUs (AMD EPYC).", "r²SCAN single point with band energies (12 atoms, 144 k-points, bands at 116 k-points): 16 s on 16 vCPUs (AMD EPYC).", "Together these used 34 vCPU-minutes."]}}